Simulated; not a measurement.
{"formula": "ZrSiO4", "space_group": "I4_1/amd", "property": "a dopant's or impurity's charge states, levels and formation energy", "of": {"defect": "interstitial Fe"}, "series": ["Guests between the atoms in ZrSiO4 (I4_1/amd)", "Fe between the atoms in different crystals"], "results": {"r²SCAN": {"method": {"name": "r²SCAN supercell at one k-point, searched from several starting structures in PBEsol, corrected for its size, and set against HSE06's band edges, with the energies of the states that are stable or nearly so from a larger supercell of 252 atoms", "program": "VASP 6.6.1 for the supercells and the alignment of the band edges, and our DFT code for the host's permittivities, gap in HSE06 and competing phases, with our own scripts for the search, the relaxations and the size correction", "known_error": "As it's run here, against 10 measured levels of interstitials (all in Si or Ge), this method was 0.08 eV off on average, or 7% of the gap (18% at worst), where guessing mid-gap is 27% off. Any that it didn't find in the gap (2) count as at its edge. That passed our mark. The tests of the method as it's run here weren't blind: the calculation, and our rules for which values count, were refined after results on those cases had been seen, though nothing was fitted to them. Formation energies were checked only for 8 interstitial 3d metals in Si, and were 0.43 eV (16%) from measured ones on average, and mostly too low.", "formation_energies": "They are VASP's, all lowered by 0.12 eV, which is our DFT code's difference from it on single points at a charge of +2, each with its own elements. That is because VASP's PAW files here are lighter. At a charge of +4 the shifted energy still lies about 0.21 eV above our DFT code's."}, "values": {"host_band_gap_in_HSE06_eV": 6.45, "stable_charges": [4, 3, 2, 1, 0, -1, -2], "transition_levels": [{"charges": "+4/+3", "above_valence_band_eV": 0.23, "below_conduction_band_eV": 6.21}, {"charges": "+3/+2", "above_valence_band_eV": 1.75, "below_conduction_band_eV": 4.7}, {"charges": "+2/+1", "above_valence_band_eV": 3.44, "below_conduction_band_eV": 3.0}, {"charges": "+1/0", "above_valence_band_eV": 4.93, "below_conduction_band_eV": 1.51}, {"charges": "0/-1", "above_valence_band_eV": 5.7, "below_conduction_band_eV": 0.75}, {"charges": "-1/-2", "above_valence_band_eV": 5.75, "below_conduction_band_eV": 0.7}], "formation_energy_with_fermi_level_at_valence_band_top_eV": {"+5": -5.33, "+4": -5.53, "+3": -5.29, "+2": -3.55, "+1": -0.1, "0": 4.83, "-1": 10.53, "-2": 16.28}, "formation_energy_with_fermi_level_in_mid_gap_eV": 2.9, "growth_for_these_energies": {"favours_the_defect": "most", "chemical_potentials_from_elements_at_0_K_eV": {"Fe": 0.0}, "in_equilibrium_with": ["elemental Fe"]}, "unpaired_electrons": {"+4": null, "+3": null, "+2": 4, "+1": 3, "0": 2, "-1": 1, "-2": 0}, "capture_of_a_carrier": {"charge_before": 1, "captures": "hole", "zero_phonon_line_eV": 3.44, "relaxation_energy_eV": 0.9, "mean_phonon_energy_meV": 73, "huang_rhys_factor": 12.3, "classical_barrier_to_nonradiative_capture_eV": 1.8, "emission_peak_if_radiative_eV": 2.54, "emission_width_at_300_K_eV": 0.64}}, "bader_charges": {"method": "Bader's partition of r²SCAN's density in our DFT code, on VASP's structures and spins, in units of e. They are usually much smaller than formal charges.", "by_the_cell's_charge": {"+4": {"guest": 1.74, "nearest_neighbours": [{"element": "O", "count": 6, "mean_charge": -1.37, "in_the_perfect_crystal": -1.52}]}, "+3": {"guest": 1.78, "nearest_neighbours": [{"element": "O", "count": 6, "mean_charge": -1.48, "in_the_perfect_crystal": -1.52}]}, "+2": {"guest": 1.4, "nearest_neighbours": [{"element": "O", "count": 6, "mean_charge": -1.52, "in_the_perfect_crystal": -1.52}]}, "+1": {"guest": 1.0, "nearest_neighbours": [{"element": "O", "count": 6, "mean_charge": -1.53, "in_the_perfect_crystal": -1.52}]}, "0": {"guest": 0.67, "nearest_neighbours": [{"element": "O", "count": 4, "mean_charge": -1.53, "in_the_perfect_crystal": -1.52}]}, "−1": {"guest": 0.2, "nearest_neighbours": [{"element": "Si", "count": 1, "mean_charge": 2.85, "in_the_perfect_crystal": 3.32}, {"element": "O", "count": 4, "mean_charge": -1.5, "in_the_perfect_crystal": -1.52}]}, "−2": {"guest": -0.37, "nearest_neighbours": [{"element": "Si", "count": 2, "mean_charge": 2.94, "in_the_perfect_crystal": 3.32}, {"element": "O", "count": 4, "mean_charge": -1.47, "in_the_perfect_crystal": -1.52}]}}}, "second_code": {"method": "Our DFT code repeated the stable states in r²SCAN as single points on VASP's structures and spins, with its own PAW files and its own energies of the elements. It then searched each for a lower electronic state, with the spin free and the atoms held. The structures, the band edges, any change in a larger supercell and any hydrogen-like estimate are taken from the first calculation, so those aren't checked.", "levels_above_valence_band": {"(+4/+3)": {"VASP_eV": 0.23, "dft_eV": 0.4, "difference_as_percent_of_the_gap": 2.5}, "(+3/+2)": {"VASP_eV": 1.75, "dft_eV": 1.8, "difference_as_percent_of_the_gap": 0.8}, "(+2/+1)": {"VASP_eV": 3.44, "dft_eV": 3.48, "difference_as_percent_of_the_gap": 0.5}, "(+1/0)": {"VASP_eV": 4.93, "dft_eV": 4.95, "difference_as_percent_of_the_gap": 0.3}, "(0/−1)": {"VASP_eV": 5.7, "dft_eV": 5.74, "difference_as_percent_of_the_gap": 0.7}, "(−1/−2)": {"VASP_eV": 5.75, "dft_eV": 5.79, "difference_as_percent_of_the_gap": 0.6}}, "formation_energy_from_the_elements_in_mid_gap": {"VASP_eV": 3.02, "dft_eV": 2.9, "difference_as_percent": -4.0}, "search_by_charge": {"+4": "It found no state more than 0.05 eV lower.", "+3": "It found no state more than 0.05 eV lower.", "+2": "It found no state more than 0.05 eV lower.", "+1": "It found no state more than 0.05 eV lower.", "0": "It found no state more than 0.05 eV lower.", "−1": "It found no state more than 0.05 eV lower.", "−2": "It found no state more than 0.05 eV lower."}}, "g0w0": {"method": "Our DFT code ran G₀W₀ from r²SCAN, without spin–orbit coupling, on the host's own cell, with a k-mesh of 3×3×3, and on the defect's closed shells, with the supercell's 96 sites and one k-point. A closed shell's quasiparticle gives the level with the atoms held, and our own code corrects that for the cell's size, taking its charge as a point. VASP's energy of the relaxation that follows is added where an electron leaves, and subtracted where one arrives. A level that takes several electrons at once is the mean of its steps. These levels weren't converged in the cell's size or checked against measurements, and a d or f level can depend strongly on the functional from which G₀W₀ starts.", "host's_gap_eV": 7.19, "levels": {"(−1/−2)": {"r²SCAN's_level_as_percent_of_HSE06's_gap": 89, "G₀W₀'s_level_above_its_valence_band_eV": 6.07, "as_percent_of_its_gap": 84, "steps": [{"from_charge": -2, "to_charge": -1, "G₀W₀'s_level_with_the_atoms_held_eV": 4.77, "r²SCAN's_relaxation_energy_eV": 1.28, "change_in_a_larger_supercell_eV": 0.01}]}}}}, "HSE06": {"method": {"name": "HSE06 supercell at one k-point, with the atoms relaxed from where r²SCAN left them after a search in PBEsol, and also from where the other hybrid did, and corrected for its size, with r²SCAN's changes of energy in a larger supercell of 252 atoms", "program": "Our DFT code, after the semilocal runs in VASP 6.6.1, with our own scripts for the search, the relaxations and the size correction", "known_error": "As it's run here, against 9 measured levels of interstitials (all in Si or Ge), this method was 0.13 eV off on average, or 12% of the gap (28% at worst), where guessing mid-gap is 26% off. Any that it didn't find in the gap (2) count as at its edge. That missed our pass mark, since it lacked over a fifth of the levels. It gave no value for 1 more. The tests of the method as it's run here weren't blind: the calculation, and our rules for which values count, were refined after results on those cases had been seen, though nothing was fitted to them."}, "values": {"host_band_gap_eV": 6.46, "stable_charges": [3, 2, 1, 0, -2], "further_charges_may_be_stable": true, "transition_levels": [{"charges": "+3/+2", "above_valence_band_eV": 1.64, "below_conduction_band_eV": 4.82}, {"charges": "+2/+1", "above_valence_band_eV": 3.75, "below_conduction_band_eV": 2.71}, {"charges": "+1/0", "above_valence_band_eV": 5.29, "below_conduction_band_eV": 1.17}, {"charges": "0/-2", "above_valence_band_eV": 6.12, "below_conduction_band_eV": 0.34}], "capture_of_a_carrier": {"charge_before": 1, "captures": "hole", "zero_phonon_line_eV": 3.75, "relaxation_energy_eV": 1.01, "mean_phonon_energy_meV": 73, "huang_rhys_factor": 13.8, "classical_barrier_to_nonradiative_capture_eV": 1.87, "emission_peak_if_radiative_eV": 2.74, "emission_width_at_300_K_eV": 0.68}}}, "DD-RSH-CAM": {"method": {"name": "DD-RSH-CAM supercell at one k-point, with the atoms relaxed from where r²SCAN left them after a search in PBEsol, and also from where the other hybrid did, and corrected for its size, with r²SCAN's changes of energy in a larger supercell of 252 atoms", "program": "Our DFT code, after the semilocal runs in VASP 6.6.1, with our own scripts for the search, the relaxations and the size correction", "known_error": "As it's run here, against 9 measured levels of interstitials (all in Si or Ge), this method was 0.23 eV off on average, or 20% of the gap (54% at worst), and mostly too high, where guessing mid-gap is 26% off. Any that it didn't find in the gap (2) count as at its edge. That missed our pass mark, since it lacked over a fifth of the levels. It gave no value for 1 more. The tests of the method as it's run here weren't blind: the calculation, and our rules for which values count, were refined after results on those cases had been seen, though nothing was fitted to them."}, "values": {"host_band_gap_eV": 8.0, "stable_charges": [4, 3, 2, 1, 0, -1], "further_charges_may_be_stable": true, "transition_levels": [{"charges": "+4/+3", "above_valence_band_eV": 0.22, "below_conduction_band_eV": 7.78}, {"charges": "+3/+2", "above_valence_band_eV": 3.12, "below_conduction_band_eV": 4.88}, {"charges": "+2/+1", "above_valence_band_eV": 5.58, "below_conduction_band_eV": 2.42}, {"charges": "+1/0", "above_valence_band_eV": 6.25, "below_conduction_band_eV": 1.75}, {"charges": "0/-1", "above_valence_band_eV": 7.72, "below_conduction_band_eV": 0.27}], "capture_of_a_carrier": {"charge_before": 3, "captures": "electron", "zero_phonon_line_eV": 4.88, "relaxation_energy_eV": 1.23, "mean_phonon_energy_meV": 82, "huang_rhys_factor": 15.0, "classical_barrier_to_nonradiative_capture_eV": 2.7, "emission_peak_if_radiative_eV": 3.65, "emission_width_at_300_K_eV": 0.78}}}}, "agreement": "The functionals r²SCAN, HSE06 and DD-RSH-CAM agree that this defect can turn positive (a donor level) or negative (an acceptor level), but not on its charges: in r²SCAN it is stable at a charge of +4, +3, +2, +1, 0, −1 and −2; in HSE06 at +3, +2, +1, 0 and −2; in DD-RSH-CAM at +4, +3, +2, +1, 0 and −1. A level counts here however deep it is, and needn't dope the crystal. Further charges may be stable in HSE06 and DD-RSH-CAM. Of the levels that can be compared, (+2/+1) differs most: r²SCAN, HSE06 and DD-RSH-CAM put it 53%, 58% and 70% of the way up their gaps, and differ by 17% of the gap. These results aren't independent: the hybrids start from r²SCAN's structures and spins, or from each other's, and try no other charge, and r²SCAN takes HSE06's band edges. At a charge of +6 their spins differ, with a net moment of 0 μB in r²SCAN, 4 μB in HSE06 and 2 μB in DD-RSH-CAM. At a charge of +4 their spins differ, with a net moment of 2 μB in r²SCAN, 2 μB in HSE06 and 4 μB in DD-RSH-CAM.", "formation_energy_from_the_elements_in_mid_gap": {"about": "The guest comes from its element at 0 K, and any atom that it replaces returns to its own, so no compound limits their chemical potentials. The Fermi level is in the middle of HSE06's gap, and each method has its own lowest charge there. The elements have r²SCAN's structures and magnetic orders in each method, but for weak moments and moves worth under 0.05 eV, and any change that r²SCAN found in a larger supercell is added in each. Unless it's noted otherwise, the r²SCAN and rev-vdW-DF2 values are VASP's, shifted by our DFT code's difference from it on single points in r²SCAN. The HSE06 value comes from the same code and supercells as its levels, with no dispersion forces. The rev-vdW-DF2 value comes from single points in VASP on r²SCAN's structures and spins, at each charge within 0.5 eV of the lowest in r²SCAN. HSE06's and rev-vdW-DF2's formation energies haven't been checked against measurements. The charge in mid-gap is +2 in r²SCAN, +2 in HSE06, +1 in rev-vdW-DF2. HSE06's value rests on elemental Fe, and a hybrid is poorly suited to a magnetic metal.", "r²SCAN": {"program": "VASP, shifted towards our DFT code", "charge": 2, "energy_eV": 2.9}, "HSE06": {"program": "our DFT code", "charge": 2, "energy_eV": 2.11, "by_charge_with_fermi_level_at_valence_band_top_eV": {"+3": -5.98, "+2": -4.35, "+1": -0.6, "0": 4.69, "−2": 16.93}}, "rev-vdW-DF2": {"program": "VASP, shifted towards our DFT code", "charge": 1, "energy_eV": 3.47}, "agreement": {"on_the_sign": "they agree", "spread_eV": 1.36, "spread_as_percent_of_the_mean_size": 48}}, "explaining_quantities": {"about": "These are for the first supercell, and the charges that came out stable, except those whose energy is only an estimate. Each functional relaxes from the last one's structure, and stops once it's predicted to gain under 8 meV more (16 in r²SCAN, after its first step), so distances may be a few hundredths of an Å off its own minimum, or still the last one's. One k-point can split bonds that should be equal, by as much as 6% for a soft centre in a narrow gap, and so a splitting of that size doesn't show a real distortion. A guest's move off its site may be false too. Orbitals are Kohn–Sham ones at the supercell's one k-point, which misses the band edges, and count from that functional's own valence-band top with no correction for the cell's charge, so they aren't transition levels. The nearest atoms needn't all be bonded.", "host_band_edges_on_r²SCAN's_structure_with_the_mean_potentials_aligned": {"r²SCAN": {"valence_band_top_eV": 0.0, "conduction_band_bottom_eV": 5.23}, "HSE06": {"valence_band_top_eV": -0.82, "conduction_band_bottom_eV": 5.63}}, "host_static_permittivity_in_r²SCAN_principal_values": [11.9, 12.6, 12.6], "r²SCAN": {"moments_and_shares": "within VASP's atomic spheres", "by_charge": {"+4": {"is_settled": false, "nearest_atoms_Å": {"O": [1.86, 1.86, 1.87, 1.87, 1.88, 1.96]}, "largest_move_of_a_host_atom_Å": 0.59, "the_cell's_moment_μB": 2, "moment_on_the_guest_μB": 1.71, "highest_filled_orbital": {"eV": -0.13, "percent_on_the_guest": 14}, "lowest_empty_orbital": {"eV": 0.71, "percent_on_the_guest": 78}}, "+3": {"is_settled": false, "nearest_atoms_Å": {"O": [1.91, 1.91, 2.01, 2.01, 2.06, 2.08]}, "largest_move_of_a_host_atom_Å": 0.35, "the_cell's_moment_μB": 5, "moment_on_the_guest_μB": 4.01, "highest_filled_orbital": {"eV": 0.1, "percent_on_the_guest": 35}, "lowest_empty_orbital": {"eV": 1.56, "percent_on_the_guest": 80}}, "+2": {"nearest_atoms_Å": {"O": [1.98, 1.98, 2.08, 2.08, 2.12, 2.12]}, "largest_move_of_a_host_atom_Å": 0.3, "the_cell's_moment_μB": 4, "moment_on_the_guest_μB": 3.56, "highest_filled_orbital": {"eV": 1.83, "percent_on_the_guest": 79}, "lowest_empty_orbital": {"eV": 3.15, "percent_on_the_guest": 87}}, "+1": {"nearest_atoms_Å": {"O": [2.01, 2.01, 2.09, 2.09, 2.32, 2.32]}, "largest_move_of_a_host_atom_Å": 0.28, "the_cell's_moment_μB": 3, "moment_on_the_guest_μB": 2.96, "highest_filled_orbital": {"eV": 3.19, "percent_on_the_guest": 83}, "lowest_empty_orbital": {"eV": 4.55, "percent_on_the_guest": 83}}, "0": {"nearest_atoms_Å": {"O": [2.01, 2.01, 2.13, 2.13, 2.46, 2.47]}, "largest_move_of_a_host_atom_Å": 0.28, "the_cell's_moment_μB": 2, "moment_on_the_guest_μB": 2.3, "highest_filled_orbital": {"eV": 4.02, "percent_on_the_guest": 91}, "lowest_empty_orbital": {"eV": 5.16, "percent_on_the_guest": 5}}, "-1": {"nearest_atoms_Å": {"O": [1.94, 2.0, 2.19, 2.2], "Si": [2.2]}, "largest_move_of_a_host_atom_Å": 0.54, "the_cell's_moment_μB": 1, "moment_on_the_guest_μB": 1.41, "highest_filled_orbital": {"eV": 3.91, "percent_on_the_guest": 79}, "lowest_empty_orbital": {"eV": 5.19, "percent_on_the_guest": 6}}, "-2": {"nearest_atoms_Å": {"O": [1.95, 1.96, 2.2, 2.2], "Si": [2.19, 2.2]}, "largest_move_of_a_host_atom_Å": 0.66, "the_cell's_moment_μB": 0, "highest_filled_orbital": {"eV": 3.44, "percent_on_the_guest": 84}, "lowest_empty_orbital": {"eV": 5.26, "percent_on_the_guest": 4}}}}, "HSE06": {"moments_and_shares": "Hirshfeld's and Voronoi's, in our DFT code", "by_charge": {"+3": {"nearest_atoms_Å": {"O": [1.9, 1.9, 2.0, 2.01, 2.06, 2.07]}, "largest_move_of_a_host_atom_Å": 0.36, "the_cell's_moment_μB": 5, "moment_on_the_guest_μB": 4.08, "highest_filled_orbital": {"eV": -0.08, "percent_on_the_guest": 6}, "lowest_empty_orbital": {"eV": 3.28, "percent_on_the_guest": 70}}, "+2": {"nearest_atoms_Å": {"O": [1.98, 1.98, 2.09, 2.09, 2.13, 2.13]}, "largest_move_of_a_host_atom_Å": 0.29, "the_cell's_moment_μB": 4, "moment_on_the_guest_μB": 3.55, "highest_filled_orbital": {"eV": 1.41, "percent_on_the_guest": 71}, "lowest_empty_orbital": {"eV": 5.21, "percent_on_the_guest": 64}}, "+1": {"nearest_atoms_Å": {"O": [2.0, 2.0, 2.1, 2.1, 2.33, 2.33]}, "largest_move_of_a_host_atom_Å": 0.27, "the_cell's_moment_μB": 3, "moment_on_the_guest_μB": 2.89, "highest_filled_orbital": {"eV": 3.09, "percent_on_the_guest": 80}, "lowest_empty_orbital": {"eV": 6.24, "percent_on_the_guest": 15}}, "0": {"nearest_atoms_Å": {"O": [2.0, 2.0, 2.1, 2.11, 2.46, 2.46]}, "largest_move_of_a_host_atom_Å": 0.26, "the_cell's_moment_μB": 2, "moment_on_the_guest_μB": 2.52, "highest_filled_orbital": {"eV": 4.46, "percent_on_the_guest": 50}, "lowest_empty_orbital": {"eV": 6.38, "percent_on_the_guest": 4}}, "-2": {"nearest_atoms_Å": {"O": [1.94, 1.95, 2.17, 2.18], "Si": [2.16, 2.18]}, "largest_move_of_a_host_atom_Å": 0.66, "the_cell's_moment_μB": 0, "highest_filled_orbital": {"eV": 3.57, "percent_on_the_guest": 59}, "lowest_empty_orbital": {"eV": 6.48, "percent_on_the_guest": 2}}}}, "DD-RSH-CAM": {"moments_and_shares": "Hirshfeld's and Voronoi's, in our DFT code", "by_charge": {"+6": {"is_settled": false, "nearest_atoms_Å": {"O": [1.84, 1.86, 1.92, 1.93, 1.96, 2.1]}, "largest_move_of_a_host_atom_Å": 0.91, "the_cell's_moment_μB": 2, "moment_on_the_guest_μB": 4.05, "highest_filled_orbital": {"eV": -0.03, "percent_on_the_guest": 0}, "lowest_empty_orbital": {"eV": 1.98, "percent_on_the_guest": 19}}, "+4": {"nearest_atoms_Å": {"O": [1.91, 1.93, 1.94, 2.0, 2.04, 2.15]}, "largest_move_of_a_host_atom_Å": 0.93, "the_cell's_moment_μB": 4, "moment_on_the_guest_μB": 4.33, "highest_filled_orbital": {"eV": -0.06, "percent_on_the_guest": 0}, "lowest_empty_orbital": {"eV": 4.07, "percent_on_the_guest": 2}}, "+3": {"nearest_atoms_Å": {"O": [1.9, 1.9, 2.0, 2.0, 2.04, 2.04]}, "largest_move_of_a_host_atom_Å": 0.39, "the_cell's_moment_μB": 5, "moment_on_the_guest_μB": 4.3, "highest_filled_orbital": {"eV": -0.11, "percent_on_the_guest": 0}, "lowest_empty_orbital": {"eV": 5.92, "percent_on_the_guest": 58}}, "+2": {"nearest_atoms_Å": {"O": [1.97, 1.97, 2.09, 2.09, 2.13, 2.13]}, "largest_move_of_a_host_atom_Å": 0.29, "the_cell's_moment_μB": 4, "moment_on_the_guest_μB": 3.66, "highest_filled_orbital": {"eV": 1.49, "percent_on_the_guest": 71}, "lowest_empty_orbital": {"eV": 7.54, "percent_on_the_guest": 15}}, "+1": {"nearest_atoms_Å": {"O": [1.98, 1.98, 2.1, 2.1, 2.31, 2.31]}, "largest_move_of_a_host_atom_Å": 0.25, "the_cell's_moment_μB": 3, "moment_on_the_guest_μB": 3.19, "highest_filled_orbital": {"eV": 4.3, "percent_on_the_guest": 44}, "lowest_empty_orbital": {"eV": 7.55, "percent_on_the_guest": 9}}, "0": {"nearest_atoms_Å": {"O": [1.97, 1.97, 2.09, 2.09, 2.4, 2.4]}, "largest_move_of_a_host_atom_Å": 0.23, "the_cell's_moment_μB": 2, "moment_on_the_guest_μB": 3.25, "highest_filled_orbital": {"eV": 5.31, "percent_on_the_guest": 12}, "lowest_empty_orbital": {"eV": 7.92, "percent_on_the_guest": 1}}, "-1": {"nearest_atoms_Å": {"O": [1.95, 1.99, 2.15, 2.17, 2.39], "Si": [2.37]}, "largest_move_of_a_host_atom_Å": 0.36, "the_cell's_moment_μB": 1, "moment_on_the_guest_μB": 2.98, "highest_filled_orbital": {"eV": 5.55, "percent_on_the_guest": 11}, "lowest_empty_orbital": {"eV": 7.93, "percent_on_the_guest": 2}}}}}, "structure": {"host": {"relaxed_in": "r²SCAN", "relaxed_by": "our DFT code", "origin_choice": 2, "cell": {"a": 6.623, "c": 5.988}, "sites": [["Zr", "4a", 0, 0.75, 0.125], ["Si", "4b", 0, 0.25, 0.375], ["O", "16h", 0, 0.066, 0.1958]], "starting_structure": "a measured one from the Crystallography Open Database"}, "defect_in_r²SCAN": {"supercell_vectors_Å": [[6.623, -6.623, 5.988], [6.623, 6.623, 5.988], [-6.623, -6.623, 5.988]], "the_16_nearest_atoms_from_the_guest_by_charge_Å": {"+4, not settled": [["O", 0.33, 1.23, -1.36], ["O", -1.82, 0.26, -0.32], ["O", -0.31, 1.27, 1.33], ["O", -0.36, -1.47, 1.11], ["O", 1.84, 0.24, 0.27], ["O", 0.41, -1.54, -1.15], ["Si", -1.82, 1.6, 0.7], ["Si", 1.85, 1.58, -0.76], ["Zr", -1.83, -1.95, -0.9], ["Zr", 1.89, -1.96, 0.81], ["O", 1.74, -0.59, 2.62], ["O", -1.68, -0.59, -2.69], ["Si", -1.64, -1.71, 2.21], ["Zr", 1.79, 1.54, 2.26], ["O", -1.79, 2.74, -0.41], ["Zr", -1.76, 1.55, -2.32]], "+3, not settled": [["O", -1.87, 0.31, -0.28], ["O", 1.87, 0.31, 0.3], ["O", 0.41, -1.61, -1.12], ["O", -0.42, -1.61, 1.14], ["O", 0.37, 1.36, -1.5], ["O", -0.37, 1.36, 1.52], ["Si", 1.82, 1.63, -0.74], ["Si", -1.82, 1.63, 0.76], ["Zr", -1.85, -1.96, -0.82], ["Zr", 1.84, -1.95, 0.84], ["O", -1.69, -0.58, -2.62], ["O", 1.69, -0.58, 2.65], ["Zr", -1.74, 1.56, -2.27], ["Zr", 1.74, 1.55, 2.29], ["Si", 1.66, -1.75, -2.23], ["Si", -1.66, -1.75, 2.25]], "+2": [["O", -1.94, 0.32, -0.29], ["O", 1.94, 0.32, 0.29], ["O", 0.42, -1.68, -1.15], ["O", -0.42, -1.68, 1.15], ["O", 0.4, 1.37, -1.57], ["O", -0.4, 1.37, 1.57], ["Si", -1.81, 1.61, 0.75], ["Si", 1.81, 1.61, -0.75], ["Zr", -1.8, -1.9, -0.8], ["Zr", 1.8, -1.9, 0.8], ["O", -1.67, -0.57, -2.64], ["O", 1.67, -0.57, 2.64], ["Zr", -1.73, 1.56, -2.28], ["Zr", 1.73, 1.56, 2.28], ["O", -1.75, 2.77, -0.35], ["O", 1.75, 2.77, 0.35]], "+1": [["O", -1.93, 0.45, -0.29], ["O", 1.93, 0.45, 0.29], ["O", -0.45, -1.67, 1.17], ["O", 0.45, -1.67, -1.17], ["O", -0.43, 1.55, 1.67], ["O", 0.43, 1.55, -1.67], ["Si", -1.78, 1.71, 0.76], ["Si", 1.78, 1.71, -0.76], ["Zr", -1.75, -1.77, -0.79], ["Zr", 1.75, -1.77, 0.78], ["O", 1.65, -0.46, 2.64], ["O", -1.65, -0.46, -2.65], ["Si", -1.68, -1.69, 2.25], ["Si", 1.68, -1.69, -2.25], ["Zr", 1.71, 1.66, 2.26], ["Zr", -1.7, 1.66, -2.27]], "0": [["O", 1.93, 0.5, 0.29], ["O", -1.93, 0.5, -0.28], ["O", 0.45, -1.7, -1.2], ["O", -0.46, -1.69, 1.21], ["O", 0.45, 1.65, -1.77], ["O", -0.45, 1.65, 1.78], ["Zr", -1.7, -1.69, -0.77], ["Zr", 1.7, -1.69, 0.78], ["Si", 1.74, 1.75, -0.76], ["Si", -1.74, 1.75, 0.77], ["O", -1.66, -0.41, -2.67], ["O", 1.66, -0.41, 2.68], ["Si", 1.69, -1.66, -2.25], ["Si", -1.69, -1.66, 2.26], ["Zr", -1.69, 1.68, -2.25], ["Zr", 1.69, 1.69, 2.26]], "-1": [["O", 1.88, 0.33, 0.34], ["O", -1.93, 0.37, -0.38], ["O", -0.57, -1.79, 1.11], ["Si", 1.31, 1.53, -0.87], ["O", 0.31, -1.79, -1.24], ["O", -0.61, 1.6, 1.79], ["Zr", 1.6, -1.79, 0.72], ["Si", -1.81, 1.63, 0.68], ["Zr", -1.8, -1.78, -0.85], ["O", 0.32, 2.05, -2.14], ["Zr", 1.56, 1.54, 2.13], ["O", 1.54, -0.54, 2.65], ["O", 1.52, 2.77, 0.24], ["Si", 1.53, -1.73, -2.32], ["O", -1.77, -0.52, -2.75], ["Si", -1.81, -1.76, 2.17]], "-2": [["O", -1.89, 0.27, -0.37], ["O", 1.89, 0.28, 0.43], ["Si", -1.36, 1.5, 0.83], ["O", -0.4, -1.8, 1.19], ["O", 0.47, -1.82, -1.14], ["Si", 1.4, 1.51, -0.78], ["Zr", -1.67, -1.82, -0.77], ["Zr", 1.73, -1.82, 0.81], ["O", -0.44, 2.06, 2.12], ["O", 0.51, 2.12, -2.07], ["Zr", -1.54, 1.48, -2.15], ["Zr", 1.63, 1.5, 2.23], ["O", -1.61, -0.6, -2.68], ["O", -1.61, 2.74, -0.27], ["O", 1.66, 2.73, 0.33], ["O", 1.67, -0.59, 2.73]]}}}, "notes": {"on all the methods": ["Charges from +6 to −2 were calculated, in a supercell of 96 atoms whose images lie 11.1 Å apart. There, at one mean-value k-point, away from Γ, VASP relaxed 148 defect structures with PBEsol, and then, with r²SCAN, the best at each charge that the defect held. A relaxation stops, often at its first step in the second functional, once it is predicted to gain under 4 meV more in the first or 8 meV in the second (16 after its first step), and that gain is counted. One that runs out of steps may have up to 50 meV left. The size correction (after Kumagai and Oba) uses a static permittivity of 11.9 to 12.6 by axis. Of the structures in PBEsol, 72 began from random places, at charges of +5, +4, +3, +2, +1, 0, −1 and −2, and three of these came to no usable end. Where PBEsol left other forms near the best there, the lowest few were relaxed in r²SCAN too. Last, 15 in PBEsol began from the best structure of a nearby charge. That stage found no clearly lower state that is counted. Since the first supercell's size can decide between close structures, one more of them, at a charge of +3, was relaxed in r²SCAN in a larger one too. No clearly lower state came of that.", "Only its likeliest places and some random ones were calculated, so a lower one may have been missed.", "A guest that takes a host atom's site, and leaves that atom between the others, can count as this defect too, but the search often misses such forms. The values aren't compared with those of the two as separate defects, which may cost less.", "Only the nearest neighbours are listed, so longer bonds may be left out.", "Every value leaves out spin–orbit coupling, which in r²SCAN hardly changes the host's gap.", "The host was relaxed with its symmetry kept. On a coarser k-mesh that both codes took, VASP's gap with the supercell's PAW files differs from our DFT code's in HSE06 by +0.007 eV (+0.1%), and in DD-RSH-CAM by +0.024 eV (+0.3%).", "DD-RSH-CAM's share of exact exchange comes from the electronic permittivity in r²SCAN, and wasn't made self-consistent. Fitted to the screening in the random-phase approximation on r²SCAN's bands, its inverse range is 1.47 Å⁻¹.", "The search can still miss a lower structure. In 91 settled defects of a random sample, twelve further random starting structures at each charge that they held lowered the least energy at some Fermi level by over 0.1 eV in 11, in r²SCAN's first supercell. The median of those falls was 0.4 eV (17% of the gap), and the largest 1.9 eV. Counting unstable charges too, 27 of 424 states fell by over 0.1 eV. This record's values include no such further random structures.", "To scale any error here, 0.1 eV is 1.6% of this crystal's gap in HSE06. The tests and other runs of ours that the methods' notes cite mostly used earlier builds of the programs."], "on r²SCAN": ["Aligned by the mean electrostatic potential, HSE06's valence-band top lies 0.82 eV below r²SCAN's, and its conduction-band bottom 0.40 eV above r²SCAN's, whose gap is 5.23 eV with the supercell's settings. Unless it is said below, a deep level stays put while those edges move, so its depth changes by that edge's shift.", "With r²SCAN, VASP also relaxed the states that are stable or nearly so in a larger supercell, of 252 atoms whose images lie 14.5 Å apart, and corrected them likewise. That changed their energies by +0.12 eV at +4, +0.01 eV at +3, +0.02 eV at +2, −0.02 eV at +1, −0.02 eV at 0, −0.03 eV at −1 and −0.02 eV at −2. One more state was run in that cell, but at a charge of +5, not every run there finished and came to rest, so its energy is less sure. The results include those changes, while the structures and the relaxation that follows a capture are the first cell's. Any other charge takes the change of the nearest one that was repeated. Counting from the valence-band top, the first cell alone gave (+4/+3) at 0.34 eV; (+3/+2) at 1.74 eV; (+2/+1) at 3.48 eV; (+1/0) at 4.94 eV; (0/−1) at 5.71 eV; (−1/−2) at 5.73 eV. A still larger cell might move (+4/+3) by up to as much again, either way.", "At a charge of +2, with four unpaired electrons and 89% of the atoms' spin on one Fe, it has 6 O at 1.98 to 2.12 Å. At a charge of +1, with three unpaired electrons and 87% of the atoms' spin on one Fe, it has 6 O at 2.01 to 2.32 Å. At a charge of +3, with five unpaired electrons and 83% of the atoms' spin on one Fe, it has 6 O at 1.91 to 2.08 Å. At a charge of +4, with two unpaired electrons and 86% of the atoms' spin on one Fe, it has 6 O at 1.86 to 1.96 Å. At a charge of 0, with two unpaired electrons and 81% of the atoms' spin on one Fe, it has 4 O at 2.01 to 2.13 Å.", "At a charge of +1 the defect can capture a hole from the valence-band top, which frees 3.44 eV. The atoms then move, by 1.7 amu^½ Å in mass-weighted distance, and give 0.90 eV to phonons, so the emission peaks at 2.54 eV. Of that relaxation, 0.37 eV is the correction for the cell's size, mostly for the ions' polarisation beyond it. The motion and its forces are only those within the cell. By the forces that set off that motion, the phonons' mean energy is 73 meV, and so the Huang–Rhys factor is 12. That makes the band 0.60 eV wide at half its height in the cold, and 0.64 eV at 300 K. The two states' parabolas cross 1.8 eV up, which is the classical barrier to capture without light. Any error in HSE06's gap passes into these energies. Stiff modes rule the phonons' mean energy, so the Huang–Rhys factor is a lower bound. This isn't the light of a transition within Fe's own d or f shells, which wasn't calculated. The hole is taken from its band's edge, though by this method it first traps itself in this crystal, by 0.32 eV, which would lower the zero-phonon line by as much. In our tests of an earlier version of this method in GaN, emission peaks were 0.15 to 0.9 eV too low, or 4 to 26% of its gap.", "Where Fe has a partly filled d or f shell, its levels are less sure, since r²SCAN misplaces such a shell. The spin isn't settled, since in the first supercell, with four unpaired electrons the charge of +4 lies only about 0.01 eV higher than with two; and with one unpaired electron the charge of +3 lies only about 0.14 eV higher than with five. That near the valence-band top, and at so high a charge, (+4/+3) may not lie in the gap at all, given the error of the correction for the cell's size.", "No formation energy is given at a charge of +6, where the spin that lay lowest in PBEsol had some of its charge in a band, so that the one that was kept may be an excited state.", "With the Fermi level less than 1.77 eV above the valence-band top its energy is below zero, so it would form until it had pushed the Fermi level back.", "At a charge of +5, where it isn't stable, the last carriers may be the band's own, which only so small a cell holds near the defect. The size correction reaches 3.9 eV in the first supercell, so the energy at a charge of +5, +4 and +3 is less sure. The level (+4/+3) lies inside r²SCAN's own valence band, and would leave the gap if it moved with that edge to HSE06's. By this method, the last hole at a charge of +4 is bound hardly more deeply, if at all, than one that traps itself in the perfect crystal, which gains 0.32 eV with its self-interaction avoided. So it may belong or pass to the host, and that charge may not be stable. By this method, the last electron at a charge of −2 is bound hardly more deeply, if at all, than one that traps itself in the perfect crystal, which gains 0.57 eV with its self-interaction avoided. So it may belong or pass to the host, and that charge may not be stable. The charge −1 is stable by only 0.02 eV, which is within this method's error, so it may not be stable at all. Its structure at a charge of −1 and −2 isn't described here, and may differ by bonds that are broken or made. HSE06 often makes so wide a gap too narrow, by a few tenths of an eV or, in the widest, by over 2 eV, so levels may lie further from one edge or both than is given, and one just inside the true gap may be missed. The edges' error also passes into the formation energies of charged states, and of those with a shallow or localised carrier.", "The chemical potentials rest on energies at 0 K in r²SCAN, by our DFT code, of the elements, the host and any competing phases, each relaxed within its symmetry and searched for lower magnetic states in small cells. Those phases were picked from lists of known and predicted crystals by earlier calculations and learned potentials' estimates, so one may have been missed. Unmeasured cells that seem to be only the host with a little of the guest weren't counted."], "on HSE06": ["Our DFT code then relaxed the perfect cell and 17 of the defect's structures in HSE06, on the same lattice. The perfect cell's atoms moved by up to 0.01 Å, which gained 0.02 eV, and the defect's structures were given the same moves beforehand. The valence-band top and the gap of 6.46 eV are HSE06's by our DFT code for the crystal's own cell, whose atoms were relaxed likewise, but on a k-mesh and with its symmetry kept. That widened the gap by 0.01 eV.", "At each structure's end our DFT code searched for a lower electronic state, with the net spin free. The atoms were held in that search, so it can miss a state that is lower only once they have moved. For the states that count it found none more than 0.03 eV lower.", "At a charge of +6 the defect was also relaxed from the structure and spin that it has in DD-RSH-CAM, which gave no clearly lower state that it holds tightly. At a charge of +4 the defect was also relaxed from the structure and spin that it has in DD-RSH-CAM, which gave no clearly lower state that it holds tightly. At a charge of −1 the defect was also relaxed from the structure and spin that it has in DD-RSH-CAM, which gave no clearly lower state that it holds tightly.", "With r²SCAN, VASP also relaxed the states that are stable or nearly so in a larger supercell, of 252 atoms whose images lie 14.5 Å apart, and corrected them likewise. That changed their energies by +0.12 eV at +4, +0.01 eV at +3, +0.02 eV at +2, −0.02 eV at +1, −0.02 eV at 0, −0.03 eV at −1 and −0.02 eV at −2. One more state was run in that cell, but at a charge of +5, not every run there finished and came to rest, so its energy is less sure. HSE06 wasn't run in that cell, and its energies at those charges are given the same changes. A still larger cell might move a level by up to as much again, either way. Any other charge takes the change of the nearest one that was repeated.", "As the Fermi level rises through the gap, the defect's charge goes from +3 to +2, then +1, then 0, then −2. (+3/+2) lies 1.64 eV above the valence-band top and 4.82 eV below the conduction-band bottom. (+2/+1) lies 3.75 eV above the valence-band top and 2.71 eV below the conduction-band bottom. (+1/0) lies 5.29 eV above the valence-band top and 1.17 eV below the conduction-band bottom. (0/−2) lies 6.12 eV above the valence-band top and 0.34 eV below the conduction-band bottom. It takes more than one electron at once, but there the charge −1 lies 0.00 eV higher, so near that a negative U isn't shown.", "Counting from the valence-band top, the study from r²SCAN's energies, in HSE06's gap of 6.45 eV on r²SCAN's structure, has (+4/+3) at 0.23 eV; (+3/+2) at 1.75 eV; (+2/+1) at 3.44 eV; (+1/0) at 4.93 eV; (0/−1) at 5.70 eV; (−1/−2) at 5.75 eV.", "At a charge of +2, with four unpaired electrons and 88% of the atoms' spin on one Fe, it has 6 O at 1.98 to 2.13 Å. At a charge of +3, with five unpaired electrons and 82% of the atoms' spin on one Fe, it has 6 O at 1.90 to 2.07 Å. At a charge of +1, with three unpaired electrons and 86% of the atoms' spin on one Fe, it has 6 O at 2.00 to 2.33 Å. At a charge of 0, with two unpaired electrons and 75% of the atoms' spin on one Fe, it has 4 O at 2.00 to 2.11 Å. At a charge of −2, it has 4 O at 1.94 to 2.18 Å and 2 Si at 2.17 Å.", "The defect's own relaxation in HSE06 gained 0.39 eV at +6, 0.07 eV at +5, 0.05 eV at +4, 0.02 eV at +3, 0.01 eV at +2, 0.01 eV at +1, 0.02 eV at 0, 0.02 eV at −1 and 0.04 eV at −2.", "At a charge of +1 the defect can capture a hole from the valence-band top, which frees 3.75 eV. The atoms then move, by 1.7 amu^½ Å in mass-weighted distance, and give 1.01 eV to phonons, so the emission peaks at 2.74 eV. Of that relaxation, 0.37 eV is the correction for the cell's size, mostly for the ions' polarisation beyond it. The motion and its forces are only those within the cell. By the forces that set off that motion, the phonons' mean energy is 73 meV, and so the Huang–Rhys factor is 14. That makes the band 0.64 eV wide at half its height in the cold, and 0.68 eV at 300 K. The two states' parabolas cross 1.9 eV up, which is the classical barrier to capture without light. Any error in HSE06's gap passes into these energies. Stiff modes rule the phonons' mean energy, so the Huang–Rhys factor is a lower bound. This isn't the light of a transition within Fe's own d or f shells, which wasn't calculated. This hybrid's light, as it's calculated here, wasn't checked against measurement.", "Where Fe has a partly filled d or f shell, its levels are less sure, since its starting structures and spins come from semilocal functionals, and a hybrid too can misplace such a shell.", "HSE06 often makes so wide a gap too narrow, by a few tenths of an eV or, in the widest, by over 2 eV, so levels may lie further from one edge or both than is given, and one just inside the true gap may be missed."], "on DD-RSH-CAM": ["Our DFT code then relaxed the perfect cell and 17 of the defect's structures in DD-RSH-CAM, on the same lattice. The perfect cell's atoms moved by up to 0.01 Å, which gained 0.13 eV, and the defect's structures were given the same moves beforehand. The valence-band top and the gap of 8.00 eV are DD-RSH-CAM's by our DFT code for the crystal's own cell, whose atoms were relaxed likewise, but on a k-mesh and with its symmetry kept. That narrowed the gap by 0.01 eV. DD-RSH-CAM's share of exact exchange falls from 100% at short range to 26% at long range, which is the inverse of the crystal's electronic permittivity, and is half way between at 0.3 Å. Where a band edge is made of d levels whose shell isn't full, DD-RSH-CAM's gap can be far too wide: by 1 to 3 eV in the monoxides from MnO to NiO (Liu et al., 2020, J. Phys.: Condens. Matter 32, 015502). In our tests it is 0.7 eV too wide in TiO₂, whose shell is empty, and in LiCoO₂, whose cobalt has no moment, it is 6.5 eV where HSE06 gives 4.2.", "A charge of +6 isn't counted, since its last carriers may belong to the host, and stay near the defect only in so small a cell. But it may be a real state of the defect.", "At each structure's end our DFT code searched for a lower electronic state, with the net spin free. The atoms were held in that search, so it can miss a state that is lower only once they have moved. At a charge of +6 the state that counts is that search's, with two unpaired electrons, and lies 0.93 eV below the state with four unpaired electrons from which the search began, which is part of its gain on relaxing. At a charge of −2 the state that counts is that search's, with opposed moments and no net spin, and lies 0.20 eV below the state with no net spin from which the search began, which is part of its gain on relaxing.", "At a charge of +4 the defect was also relaxed from the structure and spin that it has in HSE06, which gave no clearly lower state that it holds tightly. At a charge of −1 the defect was also relaxed from the structure and spin that it has in HSE06, which gave no clearly lower state that it holds tightly. At a charge of −2 the defect was also relaxed from the structure and spin that it has in HSE06, which gave no clearly lower state that it holds tightly.", "With r²SCAN, VASP also relaxed the states that are stable or nearly so in a larger supercell, of 252 atoms whose images lie 14.5 Å apart, and corrected them likewise. That changed their energies by +0.12 eV at +4, +0.01 eV at +3, +0.02 eV at +2, −0.02 eV at +1, −0.02 eV at 0, −0.03 eV at −1 and −0.02 eV at −2. One more state was run in that cell, but at a charge of +5, not every run there finished and came to rest, so its energy is less sure. DD-RSH-CAM wasn't run in that cell, and its energies at those charges are given the same changes. A still larger cell might move a level by up to as much again, either way. Any other charge takes the change of the nearest one that was repeated.", "As the Fermi level rises through the gap, the defect's charge seems to go from +6 to +4, then +3, then +2, then +1, then 0, then −1. (+6/+4) isn't settled, and came out 0.01 eV above the valence-band top and 7.99 eV below the conduction-band bottom. It takes more than one electron at once (negative U), and there the charge +5 lies 1.33 eV higher. (+4/+3) lies 0.22 eV above the valence-band top and 7.78 eV below the conduction-band bottom. (+3/+2) lies 3.12 eV above the valence-band top and 4.88 eV below the conduction-band bottom. (+2/+1) lies 5.58 eV above the valence-band top and 2.42 eV below the conduction-band bottom. (+1/0) lies 6.25 eV above the valence-band top and 1.75 eV below the conduction-band bottom. (0/−1) lies 7.72 eV above the valence-band top and 0.27 eV below the conduction-band bottom.", "Counting from the valence-band top, the study from r²SCAN's energies, in HSE06's gap of 6.4 eV, has (+4/+3) at 0.23 eV; (+3/+2) at 1.75 eV; (+2/+1) at 3.44 eV; (+1/0) at 4.93 eV; (0/−1) at 5.70 eV; (−1/−2) at 5.75 eV. That puts (+4/+3) 6.21 eV, (+3/+2) 4.70 eV, (+2/+1) 3.00 eV, (+1/0) 1.51 eV, (0/−1) 0.75 eV and (−1/−2) 0.70 eV below HSE06's conduction-band bottom.", "At a charge of +2, with four unpaired electrons and 91% of the atoms' spin on one Fe, it has 6 O at 1.97 to 2.13 Å. At a charge of +3, with five unpaired electrons and 86% of the atoms' spin on one Fe, it has 6 O at 1.90 to 2.04 Å. At a charge of +1, with three unpaired electrons and 84% of the atoms' spin on one Fe, it has 6 O at 1.98 to 2.31 Å. At a charge of +4, with four unpaired electrons and 76% of the atoms' spin on one Fe, it has 6 O at 1.91 to 2.15 Å, and one Si atom has moved 0.9 Å away from it. At a charge of 0, with two unpaired electrons and 69% of the atoms' spin on one Fe, it has 6 O at 1.97 to 2.40 Å.", "The defect's own relaxation in DD-RSH-CAM gained 2.40 eV at +6, 0.20 eV at +5, 0.47 eV at +4, 0.08 eV at +3, 0.03 eV at +2, 0.04 eV at +1, 0.39 eV at 0, 0.86 eV at −1 and 0.41 eV at −2.", "At a charge of +3 the defect can capture an electron from the conduction-band bottom, which frees 4.88 eV. The atoms then move, by 1.8 amu^½ Å in mass-weighted distance, and give 1.23 eV to phonons, so the emission peaks at 3.65 eV. Of that relaxation, 0.35 eV is the correction for the cell's size, mostly for the ions' polarisation beyond it. The motion and its forces are only those within the cell. By the forces that set off that motion, the phonons' mean energy is 82 meV, and so the Huang–Rhys factor is 15. That makes the band 0.75 eV wide at half its height in the cold, and 0.78 eV at 300 K. The two states' parabolas cross 2.7 eV up, which is the classical barrier to capture without light. Any error in DD-RSH-CAM's gap passes into these energies. Stiff modes rule the phonons' mean energy, so the Huang–Rhys factor is a lower bound. This isn't the light of a transition within Fe's own d or f shells, which wasn't calculated. This hybrid's light, as it's calculated here, wasn't checked against measurement.", "Where Fe has a partly filled d or f shell, its levels are less sure, since its starting structures and spins come from semilocal functionals, and a hybrid too can misplace such a shell. That near the valence-band top, and at so high a charge, (+6/+4) and (+4/+3) may not lie in the gap at all, given the error of the correction for the cell's size. At a charge of +6 the correction for the cell's size is 4.3 eV. It takes the charge as a point, and hasn't been tested here at so high a charge, so what rests on that state is less sure than usual.", "In the study in r²SCAN, the last hole at a charge of +4 is bound hardly more deeply, if at all, than one that traps itself in the perfect crystal, which gains 0.32 eV with its self-interaction avoided. So it may belong or pass to the host, and that charge may not be stable.", "The search can miss holes that are trapped on separate anions, and the hybrid was given a further start for them only where its notes say so, on one choice of atoms. So a state with several holes may lie lower than any here, by some tenths of an eV or more, which would move or add levels on the valence band's side."]}, "run_times": ["HSE06 single point, with a search for lower states, in our DFT code, 2 runs (96 to 97 atoms): 591 to 1,209 s each on 8 vCPUs (AMD EPYC, Intel Xeon).", "HSE06 relaxation, with a search for lower states, in our DFT code, 18 runs (96 to 97 atoms): 445 to 8,303 s each on 8 vCPUs (AMD EPYC, Intel Xeon).", "HSE06 band edges of the host in our DFT code (12 atoms): 14 s on 16 vCPUs (AMD EPYC).", "HSE06 relaxation of the host's own cell in our DFT code (12 atoms): 37 s on 8 vCPUs (Intel Xeon).", "HSE06 band edges of the host in our DFT code (12 atoms): 145 s on 8 vCPUs (Intel Xeon).", "DD-RSH-CAM single point, with a search for lower states, in our DFT code, 2 runs (96 to 97 atoms): 566 to 2,922 s each on 8 vCPUs (AMD EPYC, Intel Xeon).", "DD-RSH-CAM relaxation, with a search for lower states, in our DFT code, 18 runs (96 to 97 atoms): 405 to 28,337 s each on 8 vCPUs (AMD EPYC, Intel Xeon).", "DD-RSH-CAM band edges of the host in our DFT code (12 atoms): 18 s on 16 vCPUs (AMD EPYC).", "DD-RSH-CAM relaxation of the host's own cell in our DFT code (12 atoms): 68 s on 8 vCPUs (AMD EPYC).", "DD-RSH-CAM band edges of the host in our DFT code (12 atoms): 216 s on 8 vCPUs (Intel Xeon).", "HSE06 single point of a reference in our DFT code (1 atoms): 72 s on 8 vCPUs (AMD EPYC).", "r²SCAN single point, with a search for lower states, in our DFT code, 8 runs (96 to 97 atoms): 69 to 323 s each on 8 vCPUs (AMD EPYC, Intel Xeon).", "r²SCAN single point of a reference in our DFT code (1 atoms): 8 s on 8 vCPUs (AMD EPYC).", "G₀W₀ of the host in our DFT code (12 atoms): 8 s on 16 vCPUs (AMD EPYC).", "G₀W₀ of a doped supercell in our DFT code (97 atoms): 88 s on 16 vCPUs (Intel Xeon)."]}